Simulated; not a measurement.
{"formula": "Na3PS4", "space_group": "P-42_1c", "property": "electric field gradients and quadrupole couplings", "method": {"name": "r²SCAN", "program": "dft", "known_error": "In our tests on 74 crystals, 83 quadrupole couplings of various elements lay typically 10% from the measured ones, and within 25% four times in five, though small ones can be far off."}, "notes": ["The gradients are for atoms at rest. Vzz is the tensor's principal value of largest size. A coupling is the size of eQVzz/h, for the isotope's tabulated quadrupole moment Q (Stone, IAEA, INDC(NDS)-0833, 2021). A site's number counts its element's sites in the structure's order.", "The remaining notes are on the crystal's structure and ground state.", "The gap in r²SCAN is typically 20 to 30% too narrow, by our tests."], "values": {"sites": {"Na1": {"Vzz_1e21_V_per_m2": -1.0, "asymmetry": 0.0, "Vzz_axis": "along c", "isotope": "23Na", "quadrupole_coupling_size_MHz": 2.51, "highest_NQR_line_MHz": 1.26}, "Na2": {"Vzz_1e21_V_per_m2": -0.93, "asymmetry": 0.18, "Vzz_axis": "at right angles to c", "isotope": "23Na", "quadrupole_coupling_size_MHz": 2.35, "highest_NQR_line_MHz": 1.18}, "P": {"Vzz_1e21_V_per_m2": 0.083, "asymmetry": 0.0}, "S": {"Vzz_1e21_V_per_m2": 19.5, "asymmetry": 0.08, "isotope": "33S", "quadrupole_coupling_size_MHz": 32.7, "highest_NQR_line_MHz": 16.4}}}, "structure": {"cell": {"a": 6.925, "c": 7.114}, "sites": [["Na", "2a", 0, 0, 0], ["Na", "4d", 0, 0.5, 0.0844], ["P", "2b", 0, 0, 0.5], ["S", "8e", 0.151, 0.1914, 0.3349]], "relaxed_in": "r²SCAN", "starting_structure": "a measured one from the Crystallography Open Database"}, "ground_state": {"method": "r²SCAN", "program": "dft", "energy_above_hull_meV_per_atom": 0, "magnetic_order": "none"}, "notes_on_the_results": {"notes": ["The remaining notes are on the crystal's structure and ground state.", "An estimate puts this formula's other structure higher. It rests on a stored DFT result in the DFT code's r²SCAN+rVV10, shifted by a fit to the scale of the DFT code's r²SCAN. Only the shift depends on a structure that a learned potential relaxed."]}, "run_times": {"this_property": ["r²SCAN single point with electric field gradients (16 atoms, 108 k-points): 16 s on 4 vCPUs (AMD EPYC)."]}}